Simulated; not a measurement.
{"formula": "Ag3O2(CO3)2", "space_group": "P2_1/c", "property": "electric field gradients and quadrupole couplings", "method": {"name": "r²SCAN", "program": "dft", "known_error": "In our tests on 74 crystals, none a known magnet or with a U, 83 quadrupole couplings lay typically 10% from the measured ones, but small ones can be far off, and in four salts with nearly degenerate d orbitals Fe's Mössbauer splittings were mostly 1.6 to 3 times too large."}, "notes": ["The gradients are for atoms at rest. Vzz is the tensor's principal value of largest size. A coupling is the size of eQVzz/h, for the isotope's tabulated quadrupole moment Q (Stone, IAEA, INDC(NDS)-0833, 2021). A site's number counts its element's sites in the structure's order.", "The gradients are those of the magnetic state, whose order, uneven filling of the orbitals or slight distortion can give a site a gradient or an asymmetry that the structure's symmetry forbids. Where it makes a site's atoms differ, the largest is given. An NQR line leaves out the hyperfine field of that order, which would split it.", "The remaining notes are on the crystal's structure and ground state.", "r²SCAN can choose the wrong magnetic order, or give one to a crystal that really has none."], "caution": "Some of these results are doubtful; see the notes after them.", "structure": {"cell": {"a": 5.149, "b": 5.999, "c": 11.204, "beta": 91.95}, "sites": [["Ag", "2a", 0, 0, 0], ["Ag", "4e", 0.2441, 0.0081, 0.5908], ["C", "4e", 0.3274, 0.6842, 0.3202], ["O", "4e", 0.0711, 0.1845, 0.4553], ["O", "4e", 0.1099, 0.5799, 0.3321], ["O", "4e", 0.4155, 0.7062, 0.2161], ["O", "4e", 0.4494, 0.7378, 0.9124]], "relaxed_in": "r²SCAN", "starting_structure": "a guess, made by putting other elements into another crystal's structure, and relaxing or resizing it with learned potentials"}, "values": {"sites": {"Ag1": {"Vzz_1e21_V_per_m2": -1.8, "asymmetry": 0.65}, "Ag2": {"Vzz_1e21_V_per_m2": -4.08, "asymmetry": 0.99}, "C": {"Vzz_1e21_V_per_m2": 2.63, "asymmetry": 0.17}, "O1": {"Vzz_1e21_V_per_m2": -12.6, "asymmetry": 0.06, "Vzz_axis": "at 76° to its shortest bond (to Ag)", "isotope": "17O", "quadrupole_coupling_size_MHz": 7.82, "highest_NQR_line_MHz": 2.34}, "O2": {"Vzz_1e21_V_per_m2": 11.7, "asymmetry": 0.5, "Vzz_axis": "at 20° to its shortest bond (to C)", "isotope": "17O", "quadrupole_coupling_size_MHz": 7.23, "highest_NQR_line_MHz": 2.07}, "O3": {"Vzz_1e21_V_per_m2": 10.7, "asymmetry": 0.38, "Vzz_axis": "at 14° to its shortest bond (to C)", "isotope": "17O", "quadrupole_coupling_size_MHz": 6.61, "highest_NQR_line_MHz": 1.93}, "O4": {"Vzz_1e21_V_per_m2": 11.5, "asymmetry": 0.3, "Vzz_axis": "at 12° to its shortest bond (to C)", "isotope": "17O", "quadrupole_coupling_size_MHz": 7.12, "highest_NQR_line_MHz": 2.1}}}, "ground_state": {"method": "r²SCAN", "program": "dft", "energy_above_hull_meV_per_atom": 55, "magnetic_order": "antiferromagnetic"}, "notes_on_the_results": {"notes": ["By Löwdin's projections, O1's p orbital along the axis of Vzz holds 1.81 electrons, and the two across it 1.52 each on average; O2's p orbital along the axis of Vzz holds 1.42 electrons, and the two across it 1.69 each on average; O4's p orbital along the axis of Vzz holds 1.44 electrons, and the two across it 1.71 each on average. These counts move charge from anions to cations, so they compare only between sites with like neighbours, and to about 0.03 electron. In our tests such counts followed large changes of a gradient, but not always those of about 10%.", "Where the asymmetry is near 1, Vzz's sign and axis say little.", "The remaining notes are on the crystal's structure and ground state.", "In r²SCAN, a gap as narrow as this crystal's is often half the real one, or less."]}, "run_times": {"this_property": ["r²SCAN single point with electric field gradients (52 atoms, 144 k-points, spin-polarised): 2.2 min on 16 vCPUs (AMD EPYC).", "r²SCAN single point (52 atoms, 144 k-points, spin-polarised): 3.4 min on 16 vCPUs (AMD EPYC).", "Together these used 90 vCPU-minutes."]}}